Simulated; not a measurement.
{"formula": "CaAuSi", "space_group": "P6_3/mmc", "property": "plasma frequency and Fermi velocity", "method": {"name": "r²SCAN", "program": "The DFT code and BoltzTraP2 26.3.1", "known_error": "In our tests on 28 metals, its plasma frequencies missed the measured ones by 13% in the median and were mostly too high, most of all in the magnets Fe and FeSn, at 1.7 and 2.6 times the measured."}, "notes": ["BoltzTraP2 interpolated the bands from 2112 irreducible k-points. The sums over the Fermi surface are at 300 K, without spin–orbit coupling. The plasma frequency is Drude's, unscreened. All electrons are taken to have one mean free path λ, which isn't calculated. Correlations that make electrons heavier are left out.", "These are the figures of the magnetic order that is given, and can change much with that order."], "caution": "The crystal's structure or ground state is in some doubt; see the notes after the results.", "values": {"plasma_frequency_eV": 5.18, "rms_fermi_velocity_1e5_m_per_s": 7.33, "resistivity_times_mean_free_path_1e-16_ohm_m2": 15.4, "lowest_plasma_frequency_eV": 3.38, "highest_plasma_frequency_eV": 5.88, "resistivity_times_mean_free_path_along_best_axis_1e-16_ohm_m2": 12.9, "resistivity_times_mean_free_path_along_worst_axis_1e-16_ohm_m2": 25.3, "spin_polarisation_of_current_percent": -14}, "structure": {"cell": {"a": 4.235, "c": 8.466}, "sites": [["Ca", "2a", 0, 0, 0], ["Au", "2c", "1/3", "2/3", 0.25], ["Si", "2d", "1/3", "2/3", 0.75]], "relaxed_in": "r²SCAN", "starting_structure": "a calculated one from the Alexandria database"}, "ground_state": {"method": "r²SCAN", "program": "dft", "energy_above_hull_meV_per_atom": 39, "magnetic_order": "ferromagnetic"}, "notes_on_the_results": {"notes": ["The plasma frequency is 5.88 eV in the ab plane and 3.38 along c, with a root mean square of 5.18.", "The resistivity times λ is 12.9 × 10⁻¹⁶ Ω m² in the ab plane and 25.3 along c, with a harmonic mean of 15.4.", "The mean plasma frequency is 3.39 eV for the majority spin and 3.92 eV for the minority spin, which add in squares. In these sums the two spins have 0.18 and 0.24 states per eV and atom, with root-mean-square velocities of 7.32 and 7.34 × 10⁵ m/s. With one relaxation time, the current's spin polarisation is 14%, in favour of the minority spin.", "The remaining notes are on the crystal's structure and ground state.", "The crystal lies 39 meV per atom above another structure of this formula, one from OQMD in space group Imm2.", "DFT often gives a metal weak moments that the real one lacks, so this one's may not be real."]}, "run_times": {"this_property": ["r²SCAN single point with band energies (6 atoms, 864 k-points, bands at 64 k-points, spin-polarised): 34 s on 4 vCPUs (Intel Xeon).", "r²SCAN single point with band energies, 9 runs (6 atoms, 864 k-points, spin-polarised): from 8 s (bands at 150 k-points) to 27 s (bands at 1,056 k-points) on 16 vCPUs (Intel Xeon), summing to 2.7 min.", "BoltzTraP2, band interpolation and Boltzmann transport, 5 runs (6 atoms, 9 bands): from 15 s (64 irreducible k-points) to 64 s (2,112 irreducible k-points) on 4 vCPUs (AMD EPYC), summing to 2.3 min.", "Together these used 55 vCPU-minutes."]}}